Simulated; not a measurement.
{"formula": "Sc2PdAu", "space_group": "P4/mmm", "property": "electric field gradients and quadrupole couplings", "method": {"name": "r²SCAN", "program": "dft", "known_error": "These runs use's own PAW data, which differ from the ground state's."}, "notes": ["The gradients are for atoms at rest. Vzz is the tensor's principal value of largest size. A coupling is the size of eQVzz/h, for the isotope's tabulated quadrupole moment Q (Stone, IAEA, INDC(NDS)-0833, 2021).", "Spin–orbit coupling is left out, which can move the gradients at and beside Au. In our tests it moved some heavy elements' by next to nothing, and Bi's in Bi₂Se₃ by over half."], "caution": "Some of these results are doubtful; see the notes after them.", "values": {"sites": {"Sc": {"Vzz_1e21_V_per_m2": 0.02}, "Pd": {"Vzz_1e21_V_per_m2": null}, "Au": {"Vzz_1e21_V_per_m2": -3.09, "asymmetry": 0.0, "Vzz_axis": "along c", "isotope": "197Au", "quadrupole_coupling_size_MHz": 40.9, "highest_NQR_line_MHz": 20.5}}}, "structure": {"cell": {"a": 3.338, "c": 6.688}, "sites": [["Sc", "2g", 0, 0, 0.2428], ["Pd", "1c", 0.5, 0.5, 0], ["Au", "1d", 0.5, 0.5, 0.5]], "relaxed_in": "r²SCAN", "starting_structure": "a calculated one from the Alexandria database"}, "ground_state": {"method": "r²SCAN", "program": "dft", "energy_above_hull_meV_per_atom": 8, "magnetic_order": "none"}, "notes_on_the_results": {"notes": ["In 10²¹ V/m², Vzz comes out as +0.26 (asymmetry 0.00) at Pd. That isn't given as a value, since it changes much with the k-points.", "By Löwdin's projections in the DFT code, Au's d orbitals hold 9.60 electrons, and dxy + dx²−y² − (dxz + dyz)/2 − dz² is +0.01, with z along the axis of Vzz. These counts move charge from anions to cations, so they compare only between sites with like neighbours, and to about 0.03 electron. A positive imbalance makes Vzz more positive, but uneven p orbitals, which aren't counted, often outweigh it.", "The gradient at Au is less sure than the known error says. Those of linear gold(I) were 11 to 38% too small, and those of square-planar gold(III) up to 1.9 mm/s off, most of all where the measured one is near zero.", "At Sc, a coarser mesh of k-points may change the gradient by up to a quarter, or by 0.04 × 10²¹ V/m² where it is small.", "At Sc the asymmetry comes out as 0.00, and 45Sc's coupling and highest NQR line as 0.091 and 0.02 MHz. Only Vzz is given as a value, and it shows only that the gradient is near zero, since in a metal so small a one may be mostly the k-mesh's noise."]}, "run_times": {"this_property": ["r²SCAN single point with electric field gradients (4 atoms, 13,750 k-points): 66 s on 4 vCPUs (Intel Xeon).", "r²SCAN single point with electric field gradients on a coarser k-mesh as a check (4 atoms, 5,202 k-points): 66 s on 4 vCPUs (Intel Xeon).", "r²SCAN single point (4 atoms, 2,744 k-points): 20 s on 4 vCPUs (AMD EPYC).", "Together these used 10 vCPU-minutes."]}}